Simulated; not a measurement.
{"material": "amorphous SiO₂/largely crystalline HfO₂ with an oxide layer of 75% Mg and 25% Sc", "family": "dipole layers between amorphous silica and largely crystalline hafnia", "design": {"dopant": "Mg", "codopant": "Sc", "share": 25}, "added_cations_1e14_per_cm2": {"Mg": 5.44, "Sc": 1.81}, "method": "Learned potentials made this structure. NEP89 quenched the two films, and PET-MAD relaxed them, and then, with every mass set to 25 u, melted the middle of the stack at 5000 K, held it at 3200 K for 4.5 ps, cooled it to 1400 K in 9 ps and then to 100 K, and relaxed it. r²SCAN at 500 eV (PAW, Γ point, dipole correction) then relaxed it for up to 12 steps, towards 0.12 eV/Å. Atoms tagged 0 stayed where the potentials put them, and those tagged 2 moved as one body. The undoped stacks' and crystalline oxides' values were calculated beforehand in the DFT code, with the same PAW files. A threshold shift is the vacuum step of a blank, which is the same stack with a layer of HfO₂, less this stack's.", "check_against_measurements": "This method missed its check: for six elements, differences between mean shifts were 0.32 V off, where 0.25 was allowed and predicting no change gives 0.44. That supports a large change's direction, and not its size. The other quantities are unchecked. Measured with Sc alone, in other stacks: −0.05 V for a whole film of its oxide, with fixed charge taken out (Adachi et al., ECS Transactions 11(4), 157, 2007).", "limits": "There is no silicon channel, gate metal or fixed charge, and the layer was put at the interface by hand. The potentials have no explicit long-range electrostatics. PET-MAD's energies favour large dipoles more than r²SCAN's do, so it probably exaggerates differences between layers. The slab's free faces can set its gap. The melt's height is fixed by an assumed volume for each oxide, which the added thickness mostly repeats.", "note": "This is one small glass. Its step scatters from glass to glass by 0.6 to 1.2 V, depending on the layer, so only the mean of many is a prediction. A state's shares are as the DFT code divides it among the atoms, and another division would give other shares.", "zero_of_the_shifts": "The blank only adds HfO₂ to HfO₂, which should shift nothing, yet its vacuum step lies 0.26 ± 0.05 V from that of the stack with no layer, for an unknown cause. So the zero of these shifts is unsure by about that much, and those from the blank were mostly more negative than the measured ones.", "threshold_shift_of_all_cells_V": {"mean": -0.385, "standard_error": 0.079, "cells": 128, "mean_from_the_stack_with_no_layer": -0.121}, "r2SCAN": {"vacuum_step_hafnia_less_silica_eV": 0.267, "slab_gap_eV": 3.449, "highest_filled_state_shares": {"O": 0.94, "Si": 0.0, "Hf": 0.05, "Mg": 0.0, "Sc": 0.0}, "lowest_empty_state_shares": {"O": 0.44, "Si": 0.01, "Hf": 0.55, "Mg": 0.01, "Sc": 0.0}, "threshold_shift_V": -1.942, "largest_force_left_eV_per_angstrom": 0.097, "dopants": {"Mg": {"effective_coordination_number": 3.98, "oxygen_bond_angstrom": 2.018, "share_of_its_oxygens_on_Si": 0.53, "share_of_its_oxygens_on_Hf": 0.68}, "Sc": {"effective_coordination_number": 4.82, "oxygen_bond_angstrom": 2.067, "share_of_its_oxygens_on_Si": 0.27, "share_of_its_oxygens_on_Hf": 0.82}}, "Si_O_Si_bridges": 38, "oxygens_on_one_Si": 20, "O_O_bonds": 0}, "structure_from_the_learned_potentials": {"cell_angstrom": [10.5, 10.5, 29.0], "elements": "O O O Si O O O Si Si Si O O O O Si O O O O O O O O O O Si Si O O O Si Si O Si O O Si O O O Si Si Si O Si O O Si O O O O O O O O Si O Si O O Si Si O Si O Si Si O Si O O O Hf O O Hf O O Hf O O O Hf O O Hf Hf Hf O O Hf Hf O O O Hf Hf O O O O O O O Hf O Hf Hf Hf O O O O O O O Hf O O Hf O O Hf O Hf O O O Hf Hf O Hf O O O O O O O O Hf Hf O O Mg O Mg O Mg O O Mg O Sc Mg O Mg O Sc O", "tags": "10011101101011011000001010011010111000100000101001110010001011000011011122122111111212222111221121222212211112121222111122112111111121211222212111111111111111111", "positions_angstrom": [[10.063, 1.488, 13.591], [8.244, 7.063, 5.478], [1.873, 1.411, 7.297], [7.348, 0.494, 16.331], [2.175, 7.49, 14.375], [2.361, 6.247, 10.452], [1.326, 9.439, 7.566], [6.572, 6.329, 10.903], [9.922, 2.483, 9.989], [7.905, 9.722, 8.773], [8.532, 3.577, 13.437], [9.821, 8.393, 6.756], [6.991, 7.816, 11.332], [7.03, 2.132, 16.229], [4.308, 3.884, 6.686], [2.822, 0.846, 12.023], [5.979, 3.003, 10.206], [9.495, 9.501, 9.103], [7.973, 9.884, 5.562], [5.726, 4.216, 5.963], [7.394, 2.097, 5.83], [3.8, 10.243, 7.791], [0.846, 5.153, 16.332], [7.485, 3.846, 7.879], [7.413, 5.923, 9.569], [7.238, 3.66, 6.266], [0.405, 1.994, 7.046], [0.745, 1.795, 10.648], [6.931, 5.272, 12.061], [1.698, 5.361, 8.033], [1.149, 8.451, 15.205], [2.68, 9.256, 8.414], [3.684, 4.06, 10.843], [1.63, 0.399, 11.077], [0.711, 3.927, 13.932], [7.784, 0.582, 7.892], [1.443, 4.853, 6.502], [3.001, 4.612, 5.992], [4.81, 7.047, 14.809], [8.394, 4.509, 5.488], [8.338, 4.94, 8.737], [3.43, 1.327, 7.686], [1.965, 6.646, 8.972], [0.536, 7.417, 9.029], [6.98, 9.394, 11.7], [4.382, 4.26, 8.29], [9.348, 4.124, 9.82], [0.031, 8.687, 8.159], [7.431, 8.528, 7.734], [2.24, 9.939, 9.848], [1.21, 10.051, 14.877], [7.044, 10.082, 10.077], [0.649, 3.451, 6.409], [0.347, 5.81, 5.699], [8.296, 9.714, 12.531], [4.195, 2.248, 6.599], [9.213, 5.822, 6.014], [9.158, 5.789, 7.641], [9.88, 2.975, 14.142], [9.852, 1.128, 6.166], [1.35, 8.219, 16.8], [3.692, 5.655, 11.139], [8.248, 0.815, 6.338], [3.086, 7.684, 8.353], [8.273, 8.459, 6.319], [10.147, 2.132, 8.442], [3.415, 6.465, 14.191], [4.484, 3.311, 9.655], [3.798, 1.894, 9.159], [1.65, 4.248, 15.232], [8.56, 1.946, 10.666], [5.02, 6.29, 10.463], [9.157, 1.006, 21.246], [5.234, 9.843, 21.947], [6.3, 4.531, 15.422], [3.96, 2.7, 23.145], [5.433, 6.164, 21.635], [3.68, 6.123, 12.65], [9.518, 7.88, 20.983], [3.753, 4.162, 19.017], [1.817, 4.539, 18.539], [4.356, 7.882, 17.278], [9.606, 7.659, 17.652], [2.853, 7.726, 22.891], [0.879, 9.628, 19.518], [1.065, 4.376, 21.452], [5.327, 2.63, 21.604], [7.787, 0.964, 22.783], [0.396, 6.373, 21.434], [6.661, 10.18, 15.117], [7.115, 5.055, 17.944], [4.97, 0.843, 18.689], [2.613, 4.379, 22.754], [3.414, 9.681, 23.34], [8.892, 3.813, 20.946], [7.277, 6.702, 20.513], [10.495, 2.575, 21.712], [0.669, 3.034, 17.722], [6.032, 8.112, 22.436], [6.882, 5.951, 23.132], [3.819, 4.284, 21.109], [6.348, 4.349, 21.228], [4.395, 4.379, 17.144], [8.747, 9.485, 22.745], [1.159, 8.321, 21.982], [10.15, 9.65, 17.841], [0.53, 2.298, 19.687], [1.939, 0.83, 19.532], [8.286, 5.113, 19.549], [8.008, 7.585, 22.306], [3.357, 10.072, 18.744], [9.156, 2.634, 23.264], [3.849, 10.002, 14.965], [1.482, 2.709, 23.317], [1.584, 6.135, 23.196], [1.137, 0.718, 21.776], [5.355, 2.668, 19.482], [5.252, 8.826, 15.723], [6.537, 10.471, 17.68], [4.757, 6.124, 19.26], [10.244, 9.814, 21.183], [3.887, 7.754, 21.233], [8.864, 9.78, 19.274], [5.05, 2.94, 15.771], [6.171, 0.021, 23.522], [8.132, 4.025, 16.434], [6.856, 7.76, 16.738], [9.321, 3.84, 18.11], [5.507, 9.321, 19.818], [3.783, 8.043, 19.166], [0.788, 6.446, 17.956], [1.036, 0.886, 17.586], [7.919, 4.277, 22.63], [10.109, 5.868, 19.549], [6.45, 0.902, 21.218], [2.003, 7.127, 19.361], [8.606, 5.625, 15.395], [6.681, 2.716, 23.113], [9.312, 6.01, 22.642], [3.837, 0.904, 21.269], [4.038, 5.992, 23.154], [10.038, 10.061, 13.465], [2.712, 1.1, 22.915], [4.65, 2.308, 14.016], [3.024, 5.019, 14.826], [7.424, 5.179, 13.922], [0.596, 9.918, 11.857], [7.014, 1.574, 9.586], [10.077, 8.243, 14.682], [2.482, 0.742, 16.029], [9.75, 2.909, 15.788], [2.038, 2.851, 16.001], [8.675, 7.449, 15.956], [8.896, 0.042, 16.472], [4.281, 0.532, 13.264], [7.662, 3.475, 11.634], [5.632, 9.973, 12.262], [7.194, 8.864, 18.768], [3.062, 2.251, 18.802], [5.584, 6.069, 17.074], [4.421, 1.337, 16.834]]}, "structure_after_r2SCAN": {"cell_angstrom": [10.5, 10.5, 29.0], "elements": "O O O Si O O O Si Si Si O O O O Si O O O O O O O O O O Si Si O O O Si Si O Si O O Si O O O Si Si Si O Si O O Si O O O O O O O O Si O Si O O Si Si O Si O Si Si O Si O O O Hf O O Hf O O Hf O O O Hf O O Hf Hf Hf O O Hf Hf O O O Hf Hf O O O O O O O Hf O Hf Hf Hf O O O O O O O Hf O O Hf O O Hf O Hf O O O Hf Hf O Hf O O O O O O O O Hf Hf O O Mg O Mg O Mg O O Mg O Sc Mg O Mg O Sc O", "tags": "10011101101011011000001010011010111000100000101001110010001011000011011122122111111212222111221121222212211112121222111122112111111121211222212111111111111111111", "positions_angstrom": [[9.864, 1.463, 13.578], [8.244, 7.063, 5.478], [1.873, 1.411, 7.297], [7.016, 0.485, 16.287], [1.966, 7.465, 14.311], [2.315, 6.224, 10.452], [1.326, 9.439, 7.566], [6.504, 6.32, 10.857], [9.896, 2.504, 9.983], [7.905, 9.722, 8.773], [8.281, 3.521, 13.458], [9.821, 8.393, 6.756], [6.87, 7.818, 11.276], [6.715, 2.124, 16.249], [4.308, 3.884, 6.686], [2.747, 0.823, 12.03], [5.95, 3.007, 10.212], [9.495, 9.501, 9.103], [7.973, 9.884, 5.562], [5.726, 4.216, 5.963], [7.394, 2.097, 5.83], [3.8, 10.243, 7.791], [0.611, 5.231, 16.215], [7.485, 3.846, 7.879], [7.387, 5.92, 9.548], [7.238, 3.66, 6.266], [0.405, 1.994, 7.046], [0.712, 1.812, 10.648], [6.832, 5.265, 12.019], [1.698, 5.361, 8.033], [0.918, 8.396, 15.168], [2.68, 9.256, 8.414], [3.634, 4.04, 10.846], [1.566, 0.394, 11.073], [0.456, 3.896, 13.895], [7.784, 0.582, 7.892], [1.443, 4.853, 6.502], [3.001, 4.612, 5.992], [4.572, 7.027, 14.856], [8.394, 4.509, 5.488], [8.338, 4.94, 8.737], [3.43, 1.327, 7.686], [1.965, 6.646, 8.972], [0.536, 7.417, 9.029], [6.854, 9.392, 11.659], [4.382, 4.26, 8.29], [9.366, 4.144, 9.792], [0.031, 8.687, 8.159], [7.431, 8.528, 7.734], [2.214, 9.945, 9.839], [0.989, 10.005, 14.849], [7.014, 10.085, 10.05], [0.649, 3.451, 6.409], [0.347, 5.81, 5.699], [8.153, 9.7, 12.509], [4.195, 2.248, 6.599], [9.213, 5.822, 6.014], [9.158, 5.789, 7.641], [9.643, 2.939, 14.148], [9.852, 1.128, 6.166], [1.09, 8.171, 16.759], [3.641, 5.638, 11.144], [8.248, 0.815, 6.338], [3.086, 7.684, 8.353], [8.273, 8.459, 6.319], [10.147, 2.132, 8.442], [3.214, 6.442, 14.173], [4.458, 3.318, 9.662], [3.798, 1.894, 9.159], [1.397, 4.252, 15.189], [8.514, 1.981, 10.632], [4.951, 6.254, 10.418], [8.729, 0.996, 21.21], [4.805, 9.832, 21.91], [6.011, 4.512, 15.381], [3.531, 2.69, 23.108], [5.004, 6.153, 21.598], [3.621, 6.13, 12.646], [9.089, 7.877, 20.947], [3.38, 4.155, 18.98], [1.446, 4.526, 18.488], [4.066, 7.874, 17.276], [9.305, 7.663, 17.583], [2.425, 7.715, 22.854], [0.504, 9.624, 19.505], [0.637, 4.366, 21.415], [4.898, 2.619, 21.568], [7.359, 0.953, 22.746], [-0.033, 6.362, 21.398], [6.34, 10.212, 15.034], [6.782, 5.022, 17.899], [4.608, 0.818, 18.654], [2.185, 4.368, 22.717], [2.986, 9.67, 23.303], [8.477, 3.805, 20.906], [6.881, 6.682, 20.466], [10.066, 2.564, 21.675], [0.36, 2.974, 17.708], [5.604, 8.101, 22.4], [6.453, 5.94, 23.095], [3.391, 4.273, 21.072], [5.919, 4.338, 21.191], [4.062, 4.399, 17.12], [8.319, 9.474, 22.708], [0.73, 8.31, 21.945], [9.812, 9.64, 17.814], [0.139, 2.246, 19.652], [1.581, 0.805, 19.546], [7.932, 5.12, 19.507], [7.58, 7.574, 22.269], [2.991, 10.068, 18.697], [8.727, 2.622, 23.227], [3.598, 9.97, 14.938], [1.054, 2.698, 23.28], [1.155, 6.124, 23.159], [0.709, 0.707, 21.739], [4.936, 2.652, 19.437], [4.991, 8.834, 15.762], [6.144, 10.399, 17.585], [4.387, 6.114, 19.242], [9.816, 9.803, 21.146], [3.458, 7.743, 21.196], [8.496, 9.778, 19.218], [4.739, 2.958, 15.759], [5.742, 0.01, 23.486], [7.838, 4.007, 16.415], [6.582, 7.75, 16.713], [9.041, 3.884, 18.065], [5.13, 9.308, 19.786], [3.404, 8.038, 19.131], [0.445, 6.407, 17.902], [0.702, 0.842, 17.539], [7.491, 4.266, 22.593], [9.736, 5.889, 19.507], [6.022, 0.891, 21.181], [1.643, 7.115, 19.288], [8.329, 5.608, 15.381], [6.252, 2.705, 23.076], [8.883, 5.999, 22.605], [3.408, 0.893, 21.232], [3.61, 5.981, 23.117], [9.907, 10.044, 13.41], [2.284, 1.089, 22.878], [4.438, 2.302, 14.0], [2.794, 4.974, 14.738], [7.164, 5.147, 13.912], [0.492, 9.924, 11.808], [6.972, 1.566, 9.574], [9.861, 8.203, 14.609], [2.2, 0.722, 16.028], [9.48, 2.885, 15.785], [1.762, 2.862, 15.979], [8.395, 7.45, 15.886], [8.554, 0.018, 16.438], [4.183, 0.497, 13.3], [7.519, 3.434, 11.644], [5.494, 9.994, 12.154], [6.84, 8.829, 18.74], [2.635, 2.255, 18.748], [5.26, 6.07, 17.072], [4.094, 1.35, 16.809]]}, "run_times": ["melt and quench of 2 cells with the learned potential PET-MAD, 64 runs (161 atoms): 1,972 to 5,791 s each on 4 vCPUs (AMD EPYC, Intel Xeon).", "r²SCAN relaxation, 128 runs (161 atoms): 85 to 767 s each on 16 vCPUs (AMD EPYC, Intel Xeon).", "HSE06 single point, 4 runs (161 atoms): 411 to 1,130 s each on 16 vCPUs (AMD EPYC, Intel Xeon)."]}